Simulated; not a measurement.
{"formula": "Cu2MnInSe4", "space_group": "I-42m", "property": "relaxed structure and formation energy", "method": {"name": "r²SCAN", "program": "dft", "known_error": "On magnetic metals in our tests, it missed measured formation enthalpies by 0.08 eV per atom and volumes by 2% on average. Its competing phases and elements may have used any of our builds. Put on one zero, their energies agreed within 0.13 meV per atom in nine of ten, but about one magnetic run in fifty ended in another state."}, "notes": ["A learned potential took the relaxation's first steps, and DFT finished it. No distortion of lower symmetry was looked for, except any that an order of spins or orbitals brings, so the crystal may be unstable against one.", "The hull is built from a list of measured and predicted phases of these elements, in the same method. Most of those were relaxed by a learned potential and then loosely by DFT, which in a few left the potential's cell as it was.", "In our tests the cohesive energies of 22 transition metals missed by 0.4 eV per atom on average, and a compound carries its elements' errors in proportion.", "The states at the Fermi level are averaged over about 0.1 eV.", "Our list of phases has no other structure of this formula, so none was compared.", "Without a U, r²SCAN can turn an insulating sulfide or selenide with moments into a metal, as r²SCAN did GaV₄S₈ in our tests, though most such metals had no gap in HSE06 either.", "r²SCAN can give a metal moments that are too large, or that the real one lacks, and can choose the wrong order."], "caution": "Some of these results are doubtful; see the notes after them.", "values": {"formation_energy_eV_per_atom": -0.562, "energy_above_hull_meV_per_atom": 10, "cohesive_energy_eV_per_atom": 3.5, "band_gap_eV": 0.0, "states_at_fermi_level_per_eV_per_atom": 0.4, "unenhanced_sommerfeld_coefficient_mJ_per_K2_per_mol_of_atoms": 0.95, "density_g_per_cm3": 5.44, "volume_Å3_per_atom": 23.39, "magnetic_order": "ferromagnetic", "kind_of_order_is_decided_in_this_method": true, "net_moment_μB_per_formula_unit": 4.0, "dimensions_of_bonding": 3, "is_polar": false, "nearest_neighbours_Å": {"Cu–Se": 2.41, "Mn–Se": 2.49, "In–Se": 2.61}, "neighbours": {"Cu": "4 Se at 2.41 Å [CuSe₄ tetrahedron, angles 107 to 114°]", "Mn": "4 Se at 2.49 Å [MnSe₄ tetrahedron, angles 103 to 113°]", "In": "4 Se at 2.61 Å [InSe₄ tetrahedron]", "Se": "2 Cu at 2.41 Å, 1 Mn at 2.49 Å and 1 In at 2.61 Å"}, "lowest_mixture_of_other_formulas": [{"formula": "Cu2InSe3", "space_group": "Cc", "share_of_atoms": 0.75, "formation_energy_eV_per_atom": -0.449, "structure_is_from": "OQMD"}, {"formula": "MnSe", "space_group": "F-43m", "share_of_atoms": 0.25, "formation_energy_eV_per_atom": -0.94, "structure_is_from": "the Materials Project"}], "energy_above_that_mixture_meV_per_atom": 10}, "structure": {"cell": {"a": 5.727, "c": 11.41}, "sites": [["Cu", "4d", 0, 0.5, 0.25], ["Mn", "2a", 0, 0, 0], ["In", "2b", 0, 0, 0.5], ["Se", "8i", 0.2409, 0.2409, 0.1358]], "relaxed_in": "r²SCAN", "before_relaxation": {"source": "a calculated one from the Alexandria database", "space_group": "I-42m", "cell": {"a": 5.77, "c": 11.441}, "sites": [["Cu", "4d", 0, 0.5, 0.25], ["Mn", "2a", 0, 0, 0], ["In", "2b", 0, 0, 0.5], ["Se", "8i", 0.2369, 0.2369, 0.1353]]}}, "notes_on_the_results": {"notes": ["Through its 4 Se, Cu shares corners with 4 Cu (Cu–Se–Cu 114°), 4 Mn and 4 In. Through its 4 Se, Mn shares corners with 8 Cu and 4 In. Through its 4 Se, In shares corners with 8 Cu and 4 Mn.", "The formation energy is relative to fcc Cu, antiferromagnetic δ-Mn (lower in r²SCAN than its usual form), tetragonal In and trigonal Se.", "The MnSe in the mixture lies 40 meV per atom below its usual form, which is in space group Fm-3m (COD 1541251).", "The Mn ions lie on a symmetry axis and, by a rough count from the net moment, may have their d level partly filled. Uniform strains that split it led to no clearly lower state, but no run started from a Jahn–Teller distortion that alternates from ion to ion. So r²SCAN could have missed a gap that needs such a distortion, or an order of the orbitals or charges."]}, "run_times": {"relaxation_and_ground_state": ["The learned potential PET-OMat, first guess at the structure, which DFT may not use (8 atoms): 15 s on 4 vCPUs (Intel Xeon).", "r²SCAN single point, 9 runs (spin-polarised): from 13 s (8 atoms, 75 k-points, light settings) to 55 s (16 atoms, 100 k-points, light settings) on 4 vCPUs (AMD EPYC), summing to 4.0 min.", "r²SCAN single point, 5 runs (spin-polarised): from 20 s (16 atoms, 108 k-points, light settings) to 1.7 min (32 atoms, 144 k-points) on 16 vCPUs (AMD EPYC), summing to 5.0 min.", "r²SCAN relaxation, 3 runs (spin-polarised): from 16 s (8 atoms, 200 k-points, 5 steps) to 2.2 min (32 atoms, 54 k-points, 4 steps) on 16 vCPUs (AMD EPYC), summing to 3.2 min.", "r²SCAN single point with band energies (8 atoms, 432 k-points, bands at 105 k-points, spin-polarised): 25 s on 16 vCPUs (AMD EPYC).", "r²SCAN single point with band energies (8 atoms, 432 k-points, bands at 3 k-points, spin-polarised): 35 s on 4 vCPUs (AMD EPYC).", "Together these used 2.6 vCPU-hours."]}}